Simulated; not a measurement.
{"material": "A free film of rutile (P4₂/mnm) SnO2 with (100) faces, 8 layers of cations thick, at its crystal's own lattice, bare", "series": ["A free film of a compound in the phase rutile (P4₂/mnm) with (100) faces, 8 layers of cations thick, at its crystal's own lattice, bare. What changes is the compound.", "A free film of rutile (P4₂/mnm) SnO2 with (100) faces, at its crystal's own lattice, bare. What changes is the thickness."], "method": "Plane-wave PAW DFT in VASP 6.6.1, with static nuclei and a 600 eV cutoff, on a neutral periodic film of Sn8O16 with 14 Å of vacuum and a dipole correction. It was cut from the crystal's r²SCAN+rVV10 structure (indexed on a cell of 4.748, 4.748 and 3.201 Å at 90.0°, 90.0° and 90.0°), with a face of 3.201 × 4.748 Å at 90.0°. Energies are on a 5×2 k-mesh that is shifted off Γ. Levels are on a 6×4 one with Γ, which can miss a band's edge, and so are HSE06's energies, as differences from r²SCAN+rVV10's. One-shot HSE06 is HSE06's energy and levels on r²SCAN+rVV10's orbitals, without self-consistency. There is no vibrational energy, substrate or electrode. The learned potential PET-MAD, with an electrostatic term of ours, relaxed 106 arrangements of a face on 1 cut between the layers of cations, with the inside held, and then 10 whole films. With its steps, r²SCAN+rVV10 relaxed 1 structure. No larger cell was searched, and no other phase unless the film fell into it. Every atom was free, with no symmetry. The other functionals' values are single points on that structure and on its crystal's. By our own marks, a film keeps its phase if at most a twentieth of its middle layers' bonds break, as few are new, and as vectors they lie within 0.35 Å of the crystal's on average. A bond that moves by over 1.2 Å counts as broken.", "known_errors": ["r²SCAN+rVV10's bare surface energies, as means over Wulff shapes, against 17 measured on oxides, nearly all by calorimetry on powders: 28% off on average (our mark is 25%), and 7 are too large in size; the changes between them are 79% off (mark 50%), and 37 of 49 go the right way. This missed our marks. The measurements disagree too: monoclinic ZrO2 has 3.45 J/m² by its heat of solution (Radha et al., 2009), and 1.93 by that of adsorbing water (Drazin and Castro, 2015).", "r²SCAN+rVV10's shifts of the outer atoms, against 18 from diffraction on TiO2, Al2O3, MgO and ZnO: 64% off on average (our mark is 40%), and 12 are too large in size; 16 of 18 have the right sign. This missed our marks.", "The crystals' ionisation energies in HSE06, one-shot or self-consistent, against 9 from photoemission on oxides and GaN: 7% off on average (our mark is 10%), and 3 are too large in size; the changes between them are 71% off (mark 50%), and 24 of 27 go the right way. This missed our marks.", "A search with twice the effort, from another seed, found a lower form, by over 0.02 J/m², in 0 of 40 bare films that keep their phase. The largest gain was 0.00 J/m², or 0% of their mean surface energy.", "The records give the forms so found, but a film with no such start may have missed as much.", "In PBEsol, Quantum ESPRESSO's energies for each area differ from VASP's by 1.1% on average, in 82 of our bare films.", "On average over the 16 of our bare SnO2 films that had both, one-shot HSE06 differs from self-consistent HSE06 by 1.1% in the energy for each area, +0.05 eV (+0.6%) in the ionisation energy and +0.01 eV (+0.5%) in the gap."], "thickness_at_the_crystal's_density_nm": 1.9, "r²SCAN+rVV10_phase": "Of the 30 bonds that its middle has as cut, it has broken 0, and it has made 0 new. As vectors they lie 0.02 Å from the crystal's. The coordination there is 6.0. So it keeps its phase.", "energies": {"about": "The film's energy over that of its crystal, for the area of its two faces, so it's their mean.", "surface_energy_J_per_m2": {"r²SCAN+rVV10": 1.683, "r²SCAN": 1.452, "PBEsol": 1.267, "LDA": 1.536, "one-shot HSE06": 1.342, "spread_as_percent_of_the_main_value": 25}, "the_compound's_usual_phase": "rutile (P4₂/mnm)", "the_film's_energy_over_that_phase's_crystal_meV_per_cation": {"r²SCAN+rVV10": 399.0, "r²SCAN": 344.3, "PBEsol": 300.3, "LDA": 364.2, "one-shot HSE06": 318.1}}, "r²SCAN+rVV10_stress": {"about": "The film's stress beyond its crystal's, as the mean of its two faces. It's positive where a face would shrink, and x is along the cell's first axis.", "surface_stress_N_per_m": {"xx": 4.78, "yy": -0.24, "xy": 0.0}}, "levels_eV": {"the_top's_vacuum_over_the_bottom's": {"r²SCAN+rVV10": 0.01, "r²SCAN": 0.01, "PBEsol": 0.01, "LDA": 0.01}, "about_the_edges": "Against the vacuum beside each face. The film's own edges are its last filled and first empty levels, wherever in the film they lie. The crystal's edges are those of the bulk, placed by the mean potential at the middle layers' cations, so they leave out surface states and confinement.", "the_film's_own_edges": {"r²SCAN+rVV10": {"top": {"ionisation_energy": 8.41, "electron_affinity": 6.42}, "bottom": {"ionisation_energy": 8.4, "electron_affinity": 6.41}, "gap": 1.99}, "one-shot HSE06": {"top": {"ionisation_energy": 9.23, "electron_affinity": 6.23}, "bottom": {"ionisation_energy": 9.22, "electron_affinity": 6.22}, "gap": 3.0}}, "the_crystal's_edges": {"r²SCAN+rVV10": {"top": {"ionisation_energy": 8.38, "electron_affinity": 6.6}, "bottom": {"ionisation_energy": 8.37, "electron_affinity": 6.6}, "gap": 1.78}, "one-shot HSE06": {"top": {"ionisation_energy": 9.26, "electron_affinity": 6.4}, "bottom": {"ionisation_energy": 9.26, "electron_affinity": 6.39}, "gap": 2.87}}}, "r²SCAN+rVV10_structure": {"about": "Coordinations are Hoppe's effective ones, with their weighted bond lengths. An anion's charge is Bader's, with its hydrogens'. A face's anions are those down to 1.2 Å under its outer layer of cations.", "space_group_within_0.05_A": "Pmn2_1", "its_cut_leaves_two_like_faces": true, "the_crystal": {"coordination": 6.0, "bond_A": 2.061, "bader_charge_e": 2.6, "anions": ["4 O on 3 cations at 2.06 Å, -1.30 e"]}, "layers_of_cations_from_the_top": {"coordination": [4.9, 6.0, 6.0, 6.0, 6.0, 6.0, 6.0, 4.9], "bond_A": [2.046, 2.061, 2.062, 2.062, 2.062, 2.062, 2.061, 2.046], "bader_charge_e": [2.45, 2.59, 2.6, 2.6, 2.6, 2.6, 2.59, 2.45]}, "spacings_between_them_A": [2.405, 2.377, 2.378, 2.378, 2.378, 2.377, 2.404], "their_changes_from_the_crystal's_percent": [1.3, 0.1, 0.2, 0.2, 0.2, 0.1, 1.3], "each_face's_anions_and_any_foreign_ones_inside": {"top": ["1 O on 2 cations at 2.00 Å, -1.16 e", "1 O on 3 cations at 2.10 Å, -1.27 e"], "bottom": ["1 O on 2 cations at 2.00 Å, -1.16 e", "1 O on 3 cations at 2.10 Å, -1.27 e"]}, "cell_A": [[3.201, 0.0, 0.0], [0.0, 4.748, 0.0], [0.0, 0.0, 32.8]], "fractional_positions": {"O": "0.9997 0.3632 0.7859; 0.9997 0.7274 0.7285; 0.4997 0.2114 0.7081; 0.4996 0.8070 0.6536; 0.9996 0.3077 0.6364; 0.9996 0.7008 0.5808; 0.4995 0.2005 0.5641; 0.4995 0.8088 0.5083; 0.9995 0.3088 0.4916; 0.9994 0.7005 0.4358; 0.4994 0.2008 0.4191; 0.4994 0.8075 0.3635; 0.9994 0.3067 0.3463; 0.9993 0.7113 0.2919; 0.4993 0.2274 0.2714; 0.4993 0.8621 0.2141", "Sn": "0.4997 0.4924 0.7545; 0.9996 0.0054 0.6812; 0.4996 0.5045 0.6087; 0.9995 0.0046 0.5362; 0.4994 0.5046 0.4637; 0.9994 0.0044 0.3912; 0.4993 0.5052 0.3187; 0.9993 0.9920 0.2454"}}, "run_times": ["a crystal's r²SCAN+rVV10 relaxation in VASP, with steps from PET-MAD (6 atoms): 398 s on 16 vCPUs (AMD EPYC).", "a search of the faces with the learned potential PET-MAD, 2 runs (24 atoms): 108 to 191 s each on 16 vCPUs (Intel Xeon).", "a film's r²SCAN+rVV10 relaxation in VASP, with steps from PET-MAD (24 atoms): 683 s on 16 vCPUs (AMD EPYC).", "a film's single points in VASP, in r²SCAN+rVV10, r²SCAN, PBEsol and the LDA, with Bader's charges by critic2 (24 atoms): 668 s on 16 vCPUs (AMD EPYC).", "a film's one-shot HSE06 single point in VASP, after one in r²SCAN+rVV10 (24 atoms): 862 s on 16 vCPUs (AMD EPYC).", "a crystal's single points in VASP, in r²SCAN+rVV10, r²SCAN, PBEsol and the LDA, with Bader's charges by critic2 (6 atoms): 162 s on 8 vCPUs (AMD EPYC).", "a crystal's one-shot HSE06 single point in VASP, after one in r²SCAN+rVV10, 2 runs (6 atoms): 343 to 353 s each on 16 vCPUs (AMD EPYC).", "a crystal's single points in VASP, in r²SCAN+rVV10, r²SCAN, PBEsol and the LDA, with Bader's charges by critic2 (6 atoms): 265 s on 16 vCPUs (Intel Xeon)."]}